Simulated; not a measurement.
{"formula": "Cd3BeTe4", "space_group": "I-42m", "property": "point defect", "of": {"defect": "Cd vacancy", "site": ["Cd", "2a", 0, 0, 0]}, "method": {"name": "HSE06 supercell at one k-point, with the atoms held where r²SCAN+rVV10 left them after a search in PBEsol, and corrected for its size", "program": "VASP 6.6.1, with our DFT code for the band gap and the permittivities, and pydefect 0.10.1 for the correction", "known_error": "This sort of defect wasn't checked systematically, but donors' levels deeper than 0.1 eV were 0.3 eV from measured ones on average, and anion vacancies' 0.5 eV; it binds localised holes less deeply than our study in r²SCAN, by up to 2 eV in the widest gaps."}, "notes": ["Charges from +2 to −2 were calculated, in a supercell of 48 atoms whose images lie 11.8 Å apart. There, at one mean-value k-point, away from Γ, VASP relaxed 25 defect structures with PBEsol, and then, with r²SCAN+rVV10, the best at each charge that the defect held. A relaxation stops, often at its first step in the second functional, once it is predicted to gain under 4 meV more in the first or 8 meV in the second, and that gain is counted. One that runs out of steps may have up to 50 meV left. The size correction (after Kumagai and Oba) uses a static permittivity of 10.1 to 10.4 by axis. Of two sites it is on the one that is lowest at a charge of −2, by 0.08 eV in PBEsol. Its other charges were started only there, and on another site its levels may differ.", "At a charge of 0 or above, the vacancy's holes can bond the anions around it in many ways. So further starting structures brought those anions together, or moved one towards the empty site. The most promising new structures, if any, were also relaxed in r²SCAN+rVV10, and count where it finds them clearly lower. A still lower one isn't ruled out.", "The remaining notes are on the crystal's structure and ground state.", "The gap in r²SCAN+rVV10 is typically 20 to 30% too narrow, by our tests.", "With spin–orbit coupling a gap in r²SCAN+rVV10 is usually too narrow, so it needn't be nearer the real one than the gap without."], "caution": "Some of these results are doubtful; see the notes after them.", "structure": {"cell": {"a": 6.305, "c": 12.496}, "sites": [["Cd", "2a", 0, 0, 0], ["Cd", "4d", 0, 0.5, 0.25], ["Be", "2b", 0, 0, 0.5], ["Te", "8i", 0.2248, 0.2248, 0.3857]], "relaxed_in": "r²SCAN+rVV10", "starting_structure": "a calculated one from the Alexandria database"}, "values": {"host_band_gap_eV": 2.07, "stable_charges": null, "transition_levels": [{"charges": "+2/-1", "above_valence_band_eV": null, "below_conduction_band_eV": null}, {"charges": "-1/-2", "above_valence_band_eV": 0.57, "below_conduction_band_eV": 1.5}]}, "ground_state": {"method": "r²SCAN+rVV10", "program": "our DFT code", "energy_above_hull_meV_per_atom": 15, "magnetic_order": "none"}, "notes_on_the_results": {"notes": ["VASP then ran HSE06 on four of the defect's structures and on the perfect cell, with the atoms held. Those are the states that were stable in r²SCAN or might become so, and the hybrid hasn't tested any other charge. The valence-band top is the perfect cell's highest level, moved by r²SCAN's step from its k-point to the true top, and the gap of 2.1 eV is HSE06's by our DFT code. These values leave out spin–orbit coupling, which narrows the ground state's gap by 0.27 eV.", "As the Fermi level rises through the gap, the defect's charge seems to go from +2 to −1, then −2. (+2/−1) isn't settled: at a charge of 0, a further hole may well be held like the one before it, but this method can't show by how much. The charge of +2 may not be stable at all, since the state at a charge of 0 may lie lower. (−1/−2) lies 0.57 eV above the valence-band top and 1.50 eV below the conduction-band bottom.", "Counting from the valence-band top, the study from r²SCAN+rVV10's energies, in the same gap, has (+2/−1) unsettled at 0.18 eV; (−1/−2) at 0.66 eV. That study's energy at a charge of −1 isn't plain r²SCAN's, whose self-interaction tends to spread a carrier. The trapped hole's energy is taken from its orbital, as calculated in the same structure without that carrier. Not all of that study's levels are settled.", "At a charge of −2, its 4 nearest Te (at first 2.84 Å away) move about 0.2 Å inwards. At a charge of −1, with one unpaired electron and 48% of the atoms' spin on five Te, its 4 nearest Te (at first 2.84 Å away) move about 0.2 Å inwards. At a charge of +2, one Te atom nearby moves 3.4 Å, into the empty site, and then has 3 Te at 2.83 to 3.00 Å.", "At a charge of −1 a carrier has a wide orbital, which in so small a cell gains up to 0.09 eV too much by exchange with itself, so it may be bound that much less. With self-interaction taken out, the study in r²SCAN traps a hole 0.66 eV from the valence-band top, at a charge of −1. Methods can differ by half an eV or more on such a carrier, even on one structure.", "These further numbers aren't settled. By HSE06's own states, at +2, −1 and −2, (+2/−1) lies 0.38 eV above the valence-band top. The energy of so spread a hole depends on the cell. At its one k-point, the perfect crystal's highest filled level lies 0.12 eV below the valence-band top, and the hole gains up to 0.09 eV by exchange with itself.", "At a charge of +2 it has in effect become Te on Cd's site beside a vacancy of Te. No barrier to that change was calculated, so a plain vacancy may persist, with other levels. Only the nearest neighbours are listed, so longer bonds may be left out."]}, "run_times": {"this_property": ["Our DFT code, r²SCAN single point, 2 runs (8 atoms): 8 s (36 k-points) and 11 s (147 k-points) on 4 vCPUs (AMD EPYC).", "Our DFT code, r²SCAN single point with band energies, 2 runs (8 atoms, 36 k-points): 7 s (bands at 3 k-points) and 16 s (bands at 39 k-points) on 4 vCPUs (AMD EPYC).", "Our DFT code, HSE06 single point with band energies (8 atoms, 75 k-points, bands at 2 k-points): 69 s on 16 vCPUs (AMD EPYC).", "Our DFT code, r²SCAN single point with band energies (8 atoms, 75 k-points, bands at 4 k-points): 9 s on 4 vCPUs (AMD EPYC).", "Our DFT code, r²SCAN DFPT Γ-point phonons, permittivity and Born charges with their ground state (8 atoms, 75 k-points, 6×6×6 k-mesh for the density and further k-points of its own for the field's response): 51 s on 16 vCPUs (AMD EPYC).", "pydefect, finite-size charge corrections, 30 runs: 2 to 3 s each on 4 vCPUs (AMD EPYC), summing to 66 s.", "Its runs, timed or not, include those on the perfect crystal, and the semilocal search for the defect's structures."]}}